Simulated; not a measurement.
{"material": "amorphous Si₅₀Hf₂₇Al₂₃ oxynitride with 50% N", "nominal_atomic_percent": {"Al": 9.17, "Hf": 10.77, "N": 30.06, "O": 30.06, "Si": 19.94}, "how_its_cells_were_made": "The learned potential PET-MAD-S 1.6 cooled 6 melts of about 102 atoms (starting temperature 3900 to 4500 K) at 86 to 98 K/ps, with its pressure corrected to DFT's, to 45% of their starting temperature, and then to 300 K in a few ps. VASP, in r²SCAN+rVV10 without spin, then relaxed each glass's atoms and volume at 0 K. Springs kept the hot anions from pairing. So fast a quench leaves more disorder than a real glass has, and the composition may really crystallise or unmix.", "cell": "Number 2 of 6. One cell's values scatter about the glass's.", "atoms_in_the_cell": {"Al": 10, "Hf": 11, "N": 30, "O": 30, "Si": 19}, "structure": {"method": "A learned potential's quench, last relaxed in r²SCAN+rVV10 by our DFT code.", "cubic_cell_side_angstrom": 10.552, "positions_angstrom": {"Al": [[9.76, 4.16, 2.25], [5.9, 2.64, 4.37], [2.64, 4.08, 8.81], [5.66, 2.96, 7.63], [2.58, 7.03, 8.31], [1.65, 2.98, 0.98], [6.6, 0.6, 8.53], [9.44, 6.63, 9.54], [8.61, 2.17, 6.54], [5.6, 1.03, 2.18]], "Hf": [[1.53, 6.12, 4.37], [4.62, 7.75, 2.84], [2.27, 6.15, 1.13], [2.82, 0.55, 3.92], [0.99, 1.36, 7.3], [0.93, 2.92, 4.29], [10.27, 8.37, 1.95], [8.81, 4.87, 4.98], [4.37, 9.28, 6.23], [0.07, 0.82, 1.88], [5.34, 8.88, 10.38]], "N": [[2.78, 4.25, 4.69], [5.18, 8.06, 4.81], [7.83, 5.9, 10.25], [7.92, 0.74, 9.95], [0.28, 7.54, 5.29], [2.56, 9.52, 5.41], [3.05, 2.81, 10.16], [9.7, 2.39, 3.04], [5.38, 4.18, 3.52], [2.35, 1.87, 5.68], [9.69, 7.68, 7.9], [10.34, 10.28, 8.97], [5.1, 1.63, 8.73], [8.01, 4.76, 2.34], [9.79, 5.09, 6.74], [3.33, 6.28, 3.17], [7.78, 3.11, 5.04], [0.06, 4.8, 3.89], [9.06, 10.09, 1.72], [0.03, 7.68, 0.01], [3.23, 4.24, 1.69], [0.08, 1.92, 0.22], [5.55, 9.33, 8.34], [1.8, 1.86, 2.67], [3.64, 7.89, 0.81], [3.91, 10.48, 0.02], [6.16, 6.6, 2.1], [7.22, 6.02, 4.63], [9.6, 2.36, 8.18], [1.3, 9.75, 0.86]], "O": [[1.25, 3.46, 7.91], [5.58, 6.8, 9.33], [10.29, 2.3, 5.78], [4.06, 7.46, 7.36], [1.11, 7.03, 2.59], [5.2, 2.29, 1.15], [3.7, 3.91, 7.43], [6.71, 7.23, 6.91], [5.02, 2.79, 5.88], [0.63, 9.84, 3.69], [1.59, 6.3, 7.06], [7.38, 8.69, 10.44], [4.64, 1.31, 3.69], [5.99, 10.47, 5.8], [8.49, 0.67, 5.02], [0.67, 4.49, 1.25], [6.45, 4.46, 8.18], [5.33, 4.58, 10.52], [8.77, 7.21, 2.0], [2.46, 0.88, 8.43], [2.63, 5.71, 9.54], [3.51, 9.67, 2.61], [1.97, 8.56, 8.88], [7.81, 8.66, 5.0], [7.1, 1.84, 7.31], [6.25, 10.13, 1.43], [8.19, 9.99, 7.25], [10.24, 5.06, 9.29], [6.97, 1.66, 3.14], [0.11, 9.97, 6.43]], "Si": [[7.54, 10.08, 5.71], [8.36, 1.94, 3.91], [9.53, 1.3, 9.61], [0.89, 9.14, 5.17], [10.55, 6.7, 6.81], [3.79, 4.63, 3.29], [4.34, 3.48, 0.62], [6.7, 7.46, 5.27], [6.59, 5.3, 3.2], [7.8, 10.08, 0.62], [10.24, 4.03, 8.08], [3.41, 3.22, 5.95], [2.96, 9.51, 1.02], [7.7, 6.22, 1.36], [9.66, 9.35, 7.69], [5.61, 7.66, 7.97], [3.68, 1.23, 9.48], [0.79, 9.07, 9.88], [6.4, 5.31, 9.54]]}}, "density": {"method": "The volume that VASP's r²SCAN+rVV10 gave after the learned potential's quench.", "known_error": "It was 4% from the measured density (root mean square) in 45 oxide glasses and dense films.", "g_per_cm3": 5.18}, "thermal_conductivity": {"method": "Calculated by the harmonic theory of Allen and Feldman, in r²SCAN+rVV10 without spin, by our plane-wave PAW DFT code. That relaxed the cell's atoms again at its volume, to 0.003 eV/Å, and found its force constants by perturbation theory, at 500 eV and Γ. They were interpolated to 4×4×4 wavevectors, with the long-ranged forces of the Born charges. A mode's diffusivity sums its couplings to the others by the heat flux, and we gave that sum's delta function a Gaussian's standard deviation of 1.5 meV, which is four spacings of the lower half of the modes. The modes have Bose–Einstein statistics, and the structure is frozen at every temperature. Anharmonicity, the long free paths of sound waves, any electrons' heat and a film's interfaces are left out.", "known_error": "It usually reads low, and it failed its check on films. For about 55 bulk oxide glasses at room temperature, it gave a median 0.8 of the measured value, and 0.65 to 1.1 for eight in ten. About a quarter of those were measured as diffusivities, which we multiplied by our own heat capacities. For 19 oxide and nitride films the median was 0.8 too, but that range was 0.5 to 1.6, and it predicted the changes between one laboratory's films no better than assuming none. In–Zn and In–Ga–Zn oxides read 0.45 to 0.75, and no oxide of Hf or Zr could be checked. Other temperatures are nearly unchecked, and the cold values can be much lower still, as Si₃N₄'s was at 100 K.", "at_300_k_w_per_m_k": 0.848, "along_x_y_and_z_at_300_k_w_per_m_k": [0.88, 0.853, 0.81], "by_temperature_w_per_m_k": {"100 K": 0.344, "150 K": 0.519, "200 K": 0.658, "250 K": 0.765, "300 K": 0.848, "400 K": 0.959, "500 K": 1.03, "600 K": 1.07}}, "dielectric_response": {"method": "Perturbation theory in r²SCAN+rVV10 by our DFT code, on a shifted 2×2×2 mesh, with the ions' part from the harmonic modes at Γ. One soft mode can dominate that part in a cell.", "known_error": "These weren't themselves checked against measurements. In 356 oxide cells both constants were a median 2% above those of a method in VASP, whose static constant erred by about 25% against measured oxides. That one was 1.6 to 1.8 times too high for five of nine films with much La or Zr, and only 0.4 to 0.6 of the four highest measured constants, those of Nb₂O₅, SrTa₂O₆, LaLuO₃ and a bismuth borate.", "electronic_dielectric_constant": 4.08, "static_dielectric_constant": 11.1, "mean_born_charges_e": {"Al": 3.01, "Hf": 4.37, "N": -2.59, "O": -2.11, "Si": 3.31}}, "run_times": ["r²SCAN+rVV10 relaxation, perturbation theory with a field and Allen–Feldman sums in our DFT code (100 atoms): 652 s on 16 vCPUs (AMD EPYC)."]}